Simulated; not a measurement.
{"formula": "Cs2S2", "space_group": "Immm", "property": "Seebeck coefficient against doping and temperature", "of": {"carriers": "holes"}, "method": {"name": "Boltzmann equation at a constant relaxation time, on r²SCAN's bands with spin–orbit coupling and without rVV10", "program": "The DFT code and BoltzTraP2 26.3.1", "known_error": "In our only tests with gaps over 1 eV in r²SCAN, on three oxides and TiCoSb, whose gaps reach 2.2 eV, it fell short of all 14 measured coefficients, typically by a third."}, "notes": ["BoltzTraP2 interpolated the bands from 156 k-points that symmetry leaves distinct, and misses further points near the edges by about 1 meV.", "Each mass is that of one parabolic band with as many holes and the same conductivity or Seebeck coefficient.", "The values without an axis are for grains of all orientations side by side.", "While one sign of carrier conducts, the coefficient depends on how the relaxation time changes with energy, and not on its length. The second set of values has scattering in proportion to the density of states, which in doped crystals missed measurements by more, nearly always falling short, and sometimes had the wrong sign.", "The highest power factor is sought among the dopings of 10¹⁷ to 10²¹ per cm³ that give the coefficient the carriers' own sign, and leave the Fermi level within 0.5 eV of the gap.", "Doping only moves the Fermi level in the static crystal's bands, which is crude at 10²¹ per cm³. Phonon drag and polarons are left out, and whether the crystal can be so doped or so heated isn't calculated.", "The remaining notes are on the crystal's structure and ground state.", "A real form can lie above another if it is made at high pressure or temperature. DFT can also misrank two forms, as r²SCAN puts rutile above anatase, and hcp Co above bcc.", "The gap in r²SCAN+rVV10 is typically 20 to 30% too narrow, by our tests."], "caution": "The crystal's structure or ground state is in some doubt; see the notes after the results.", "structure": {"cell": {"a": 5.091, "b": 7.387, "c": 8.821}, "sites": [["Cs", "4i", 0, 0, 0.2615], ["S", "4g", 0, 0.3571, 0]], "relaxed_in": "r²SCAN+rVV10", "starting_structure": "a measured one from the Crystallography Open Database"}, "values": {"net_doping_per_cm3": [1e+18, 1e+19, 1e+20, 1e+21], "seebeck_coefficient_microvolt_per_K": {"300 K": [556, 359, 174, 54], "600 K": [655, 457, 264, 106], "900 K": [719, 521, 325, 149]}, "seebeck_coefficient_with_scattering_by_density_of_states_microvolt_per_K": {"300 K": [499, 304, 125, -2], "600 K": [588, 390, 197, 27], "900 K": [645, 447, 250, 67]}, "seebeck_coefficient_by_axis_microvolt_per_K": {"a": {"300 K": [557, 360, 175, 64], "600 K": [666, 468, 276, 131], "900 K": [742, 544, 349, 177]}, "b": {"300 K": [558, 361, 176, 56], "600 K": [657, 459, 266, 108], "900 K": [720, 522, 326, 148]}, "c": {"300 K": [553, 356, 171, 40], "600 K": [641, 443, 248, 76], "900 K": [693, 495, 298, 113]}}, "conductivity_over_relaxation_time_1e18_per_ohm_m_s": {"300 K": [0.016, 0.16, 1.6, 12], "600 K": [0.014, 0.13, 1.3, 9.7], "900 K": [0.0098, 0.098, 0.95, 7.5]}, "conductivity_over_relaxation_time_by_axis_1e18_per_ohm_m_s": {"a": {"300 K": [0.012, 0.12, 1.2, 9.4], "600 K": [0.011, 0.11, 1.0, 8.4], "900 K": [0.0084, 0.084, 0.82, 7.0]}, "b": {"300 K": [0.021, 0.21, 2.1, 16], "600 K": [0.018, 0.18, 1.7, 13], "900 K": [0.013, 0.13, 1.3, 10]}, "c": {"300 K": [0.015, 0.15, 1.5, 10], "600 K": [0.012, 0.12, 1.1, 7.6], "900 K": [0.008, 0.079, 0.76, 5.4]}}, "fermi_level_below_the_valence_band_top_eV": {"300 K": [-0.1, -0.04, 0.03, 0.18], "600 K": [-0.27, -0.15, -0.02, 0.15], "900 K": [-0.47, -0.29, -0.11, 0.1]}, "conductivity_mass_in_electron_masses": {"300 K": [1.7, 1.7, 1.8, 2.4], "600 K": [2.1, 2.1, 2.2, 2.9], "900 K": [2.9, 2.9, 3.0, 3.8]}, "seebeck_mass_in_electron_masses": {"300 K": [1.6, 1.6, 1.6, 1.8], "600 K": [1.7, 1.7, 1.8, 1.9], "900 K": [1.9, 1.9, 1.9, 2.0]}, "highest_power_factor_over_relaxation_time_1e10_W_per_m_K2_s": {"300 K": 5.0, "600 K": 12, "900 K": 17}, "doping_at_that_power_factor_per_cm3": {"300 K": 2e+20, "600 K": 5e+20, "900 K": 7e+20}, "seebeck_coefficient_at_that_power_factor_microvolt_per_K": {"300 K": 140, "600 K": 151, "900 K": 172}, "gap_of_these_bands_eV": 2.02}, "ground_state": {"method": "r²SCAN+rVV10", "program": "dft", "energy_above_hull_meV_per_atom": 12, "magnetic_order": "none"}, "notes_on_the_results": {"notes": ["The bands have a gap of 2.02 eV, against a gap of 2.02 eV without spin–orbit coupling. Without spin–orbit coupling the ground state has a narrower gap, of 1.91 eV, but these bands' own was kept.", "Within 0.3 eV of their top, the valence bands have maxima at Γ (one valley) and at the zone-boundary point k = (0, 0, 1) (one valley, 0.22 eV lower). Here k is in the reciprocal axes of the conventional cell. Valleys with a barrier of under 15 meV between them count as one.", "The remaining notes are on the crystal's structure and ground state.", "Its volume ends 6% smaller and its cell's c ends 8% shorter than in the measured structure from which it began, which is beyond the usual error.", "The crystal lies 12 meV per atom above another structure of this formula, one built by analogy with a form of CsTe, in space group Pbam."]}, "run_times": {"this_property": ["r²SCAN single point, 2 runs (4 atoms): 7 s (72 k-points) and 7 s (288 k-points) on 4 vCPUs (AMD EPYC).", "r²SCAN single point with band energies, 3 runs (4 atoms, 72 k-points): from 5 s (bands at 7 k-points) to 9 s (bands at 77 k-points) on 4 vCPUs (AMD EPYC), summing to 22 s.", "r²SCAN+SOC single point with band energies, 2 runs (4 atoms, 72 k-points): 6 s (bands at 54 k-points) and 9 s (bands at 115 k-points) on 16 vCPUs.", "r²SCAN+SOC single point with band energies (4 atoms, 72 k-points, bands at 23 k-points): 53 s on 4 vCPUs (Intel Xeon).", "BoltzTraP2, band interpolation and Boltzmann transport (4 atoms, 4 bands, 156 irreducible k-points): 4 s on 4 vCPUs (AMD EPYC).", "BoltzTraP2, band interpolation and search for valleys (4 atoms, 4 bands, 156 irreducible k-points): 2 s on 4 vCPUs (AMD EPYC).", "Together these used 10 vCPU-minutes."]}}